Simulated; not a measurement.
{"formula": "Ag4Au4Ge", "space_group": "I4/mmm", "property": "relaxed structure and formation energy", "method": {"name": "r²SCAN", "program": "dft", "known_error": "On alloys and other crystals with few anions or none in our tests, it missed measured formation enthalpies by 0.05 eV per atom and volumes by 1.5% on average. Its competing phases and elements may have used any of our builds. Put on one zero, their energies agreed within 0.13 meV per atom in nine of ten, but about one magnetic run in fifty ended in another state."}, "notes": ["A learned potential took the relaxation's first steps, and DFT finished it. No distortion of lower symmetry was looked for, except any that an order of spins or orbitals brings, so the crystal may be unstable against one.", "The values with spin–orbit coupling rest on a further run, with no atom moved. All the others leave it out.", "The hull is built from a list of measured and predicted phases of these elements, in the same method. Most of those were relaxed by a learned potential and then loosely by DFT, which in a few left the potential's cell as it was.", "In our tests the cohesive energies of 22 transition metals missed by 0.4 eV per atom on average, and a compound carries its elements' errors in proportion.", "The states at the Fermi level are averaged over about 0.1 eV.", "The formation energy is relative to fcc Ag, fcc Au and diamond Ge.", "Our list of phases has no other structure of this formula, so none was compared."], "structure": {"cell": {"a": 8.637, "c": 4.206}, "sites": [["Ag", "8h", 0.3337, 0.3337, 0], ["Au", "8i", 0.3302, 0, 0], ["Ge", "2a", 0, 0, 0]], "relaxed_in": "r²SCAN", "before_relaxation": {"source": "a calculated one from the Alexandria database", "space_group": "I4/mmm", "cell": {"a": 8.691, "c": 4.288}, "sites": [["Ag", "8h", 0.3335, 0.3335, 0], ["Au", "8i", 0.3302, 0, 0], ["Ge", "2a", 0, 0, 0]]}}, "values": {"formation_energy_eV_per_atom": 0.017, "energy_above_hull_meV_per_atom": 87, "cohesive_energy_eV_per_atom": 3.21, "band_gap_eV": 0.0, "states_at_fermi_level_per_eV_per_atom": 0.26, "unenhanced_sommerfeld_coefficient_mJ_per_K2_per_mol_of_atoms": 0.62, "density_g_per_cm3": 13.68, "volume_Å3_per_atom": 17.43, "magnetic_order": "none", "formation_energy_with_spin_orbit_eV_per_atom": 0.02, "band_gap_with_spin_orbit_eV": 0.0, "states_at_fermi_level_with_spin_orbit_per_eV_per_atom": 0.27, "dimensions_of_bonding": 3, "is_polar": false, "nearest_neighbours_Å": {"Au–Ge": 2.85, "Ag–Ag": 2.87}, "neighbours": {"Ag": "4 Ag (2 at 2.87 and 2 at 2.93 Å), 6 Au (2 at 2.88 and 4 at 2.91 Å) and 2 Ge at 2.92 Å [cuboctahedron]", "Au": "1 Ge at 2.85 Å, 6 Ag (2 at 2.88 and 4 at 2.91 Å) and 5 Au (1 at 2.93 and 4 at 2.95 Å) [cuboctahedron]", "Ge": "4 Au at 2.85 Å and 8 Ag at 2.92 Å [cuboctahedron]"}, "lowest_mixture_of_other_formulas": [{"formula": "AgAu", "space_group": "P4/mmm", "share_of_atoms": 0.889, "formation_energy_eV_per_atom": -0.079, "structure_is_by_analogy": true}, {"formula": "Ge", "share_of_atoms": 0.111}], "energy_above_that_mixture_meV_per_atom": 87}, "notes_on_the_results": {"notes": ["No lower state came from starting with parallel spins."]}, "run_times": {"relaxation_and_ground_state": ["The learned potential PET-MAD, first guess at the structure, which DFT may not use (9 atoms): 12 s on 4 vCPUs (Intel Xeon).", "r²SCAN single point, 5 runs (9 atoms): from 9 s (192 k-points, light settings) to 21 s (648 k-points) on 4 vCPUs (Intel Xeon), summing to 72 s.", "r²SCAN relaxation, 2 runs (9 atoms): 5 s (320 k-points, 6 steps) and 10 s (648 k-points, 5 steps) on 16 vCPUs (AMD EPYC).", "r²SCAN single point with band energies (9 atoms, 320 k-points, bands at 145 k-points): 8 s on 16 vCPUs (AMD EPYC).", "r²SCAN single point with density of states (9 atoms, 192 k-points, 1,536-point k-mesh for the density of states): 32 s on 4 vCPUs (Intel Xeon).", "r²SCAN+SOC single point with density of states (9 atoms, 192 k-points, 1,536-point k-mesh for the density of states): 19 s on 16 vCPUs (AMD EPYC).", "Together these used 19 vCPU-minutes."]}}